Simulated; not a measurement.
{"formula": "Ba4LaTiNb3O15", "space_group": "P3m1", "property": "refractive index and optical absorption", "method": {"name": "r²SCAN by independent particles, moved to HSE06's gap, without excitons, local fields, phonons or spin–orbit coupling", "program": "dft", "known_error": "In our tests on 54 crystals with direct gaps over 1.2 eV, it missed the refractive index measured below the gap by 3% on average, while Abbe numbers were about a quarter too high, and absorption near the edge was often only half the measured."}, "notes": ["r²SCAN misplaces the f levels of La, so the transitions from or to them are unreliable.", "The onsets share the error of HSE06's gap. In our tests on 35 oxides of early transition metals to which it gave over 4 eV, HSE06's gap was always wider than the measured one, mostly an edge of absorption, by 1.0 eV on average.", "The remaining notes are on the crystal's structure and ground state.", "In a wide-gap oxide of Ti, V, Nb, Ta, Mo or W, the gap in r²SCAN is typically 0 to 15% below the measured edge of absorption, by our tests."], "caution": "The crystal's structure or ground state is in some doubt; see the notes after the results.", "structure": {"cell": {"a": 5.74, "c": 11.68}, "sites": [["Ba", "1a", 0, 0, 0], ["Ba", "1a", 0, 0, 0.3691], ["Ba", "1b", "1/3", "2/3", 0.1486], ["Ba", "1c", "2/3", "1/3", 0.5771], ["La", "1b", "1/3", "2/3", 0.7879], ["Ti", "1a", 0, 0, 0.6806], ["Nb", "1b", "1/3", "2/3", 0.4761], ["Nb", "1c", "2/3", "1/3", 0.259], ["Nb", "1c", "2/3", "1/3", 0.8844], ["O", "3d", 0.1695, 0.8305, 0.5827], ["O", "3d", 0.4967, 0.5033, 0.9532], ["O", "3d", 0.4977, 0.5023, 0.3844], ["O", "3d", 0.8311, 0.1689, 0.1858], ["O", "3d", 0.8359, 0.1641, 0.7691]], "relaxed_in": "r²SCAN", "starting_structure": "a calculated one from the Materials Project"}, "values": {"refractive_index_at_long_wavelengths": 2.16, "electronic_permittivity": 4.67, "refractive_index_at_589_nm": 2.22, "refractive_index_at_589_nm_by_polarisation": {"across c": 2.26, "along c": 2.16}, "birefringence_at_long_wavelengths": 0.09, "birefringence_at_589_nm": 0.099, "abbe_number": 26, "onset_of_direct_absorption_at_1_per_μm_eV": 4.37, "onset_above_band_gap_eV": 0.27, "onset_of_direct_absorption_at_10_per_μm_eV": 4.62, "direct_absorption_at_589_nm_per_μm": 0, "efficiency_of_an_ideal_solar_cell_0.5_μm_thick_by_direct_absorption_percent": 0.0}, "ground_state": {"method": "r²SCAN", "program": "dft", "energy_above_hull_meV_per_atom": 15, "magnetic_order": "none"}, "notes_on_the_results": {"notes": ["Every transition is moved up by 1.04 eV, which makes the least direct gap 4.12 eV, as in HSE06. The band gap in HSE06 is 4.09 eV, and without phonons nothing is absorbed between the two.", "The transition across r²SCAN's least direct gap, at A, is forbidden or nearly so: its Kane energy 2|p|²/m is under 0.01 eV. The first transition at that point whose mean Kane energy is 1 eV or more lies 0.28 eV higher.", "Some polarisation reaches 1 per μm at 4.36 eV, and at 4.44 eV all of them do, a spread of 0.08 eV. By axis, it is first reached at 4.36 eV across c and 4.44 eV along c.", "Up to 11 eV, the mean ε₂, smoothed, has a peak of 6.7 at 6.7 eV.", "The remaining notes are on the crystal's structure and ground state.", "Learned potentials relaxed some other structures of this formula and put them higher, and DFT didn't calculate them, so one may still be lower."]}, "run_times": {"this_property": ["HSE06 single point with band energies (24 atoms, 36 k-points, bands at 3 k-points): 58 s on 16 vCPUs (AMD EPYC).", "r²SCAN single point with independent-particle optics, 2 runs (24 atoms, 75 k-points): 36 s (1 k-point for the optics, 90 empty bands) and 16 min (124 empty bands) on 4 vCPUs (AMD EPYC).", "Together these used 83 vCPU-minutes."]}}